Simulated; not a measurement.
{"material": "amorphous Ti₀.₈In₀.₂O₁.₃₈N₀.₃₅ on Si", "family": "amorphous insulators on silicon, germanium and other cubic channels", "design": {"channel": "Si", "host": "Ti", "guest": "In", "share": 0.2, "nitrogen": 0.2}, "what": "one periodic stack of amorphous Ti₀.₈In₀.₂O₁.₃₈N₀.₃₅ and Si(001), with two interfaces", "formula": "In9Ti36N19O73Si88", "method": "A stack is periodic, with two abrupt interfaces on Si(001), and has no native oxide, interlayer, hydrogen or fixed charge. The insulator has just enough extra anions to take the electrons of the faces' cut bonds. The insulator was melted and quenched between the faces by the learned potential PET-MAD, with every mass set to 25 u, under restraints that keep the channel whole, its back bonds free of anions, the anions apart and the film unpolarised. Then r²SCAN relaxed it for up to about eight steps at one k-point, with the channel's inner planes held, and lined up the two sides by the potentials at their atoms. The insulator's edges are medians over 6 cells of the glass alone, which PET-MAD quenched and r²SCAN relaxed. They are from PBE0 with 1/ε∞ of exact exchange, in one snapshot of PET-MAD's zero-point and 300 K vibrations. The channel's edges are HSE06's at r²SCAN's lattice, with the valence edge raised as spin–orbit coupling raises r²SCAN's. The code is our DFT code, but for the channel's lattice and spin–orbit shift and the glass's ε∞, which are VASP's.", "check_against_measurements": {"summary": "This method failed its check, against internal photoemission from one group on 12 channels and photoemission from seven groups on silicon. Between channels, a change in the insulator's conduction edge over the channel's valence edge was 0.68 eV off (root mean square), where 0.5 was allowed and predicting no change gives 0.70. A change of insulator was 0.69 eV off for electrons, against 0.64, and 0.87 for holes, against 0.92. Without silica, both were about twice as far off as predicting no change. Against internal photoemission, the conduction edges of insulators other than silica lay 0.5 eV too low on silicon, on average, and 0.5 eV too high on germanium. Barriers for holes were 0.7 eV too high on average, and Al₂O₃'s and HfO₂'s on silicon 0.9 to 2.3 eV too high. Nine of the alloy channels weren't compared, SiGe among them. The channel's gap, which the barrier for electrons subtracts, is unchecked, as are the density, the permittivity and the bonds.", "properties": {}}, "caveats": ["The potential feels no long-range field, and it sets where the ions near the interface end up, and so the interface's dipole. Melting eight pairs again in r²SCAN moved their mean barriers by up to 0.7 eV, and the standard errors leave that out.", "A stack has a gap if r²SCAN gives it over 0.3 eV at its one k-point. The others are averaged in, and the mean is unsound if they are the majority.", "By our own rule, a cell is partly crystallised if its cations' strongest Bragg peak is over half a perfect crystal's. Glassy ones have 0.15 to 0.4 of it, and some lie between.", "The hybrid's gaps of these glasses can miss those of real films by about 2 eV either way. Silica's is 9.9 eV against a measured 8.9 (Afanas'ev and Stesmans, 2000)."], "against_photoemission": "This very pair wasn't compared. In the check's TiO₂ on Si, the barrier for holes is 1.13 eV above one group's measured value. Nitrogen moves the valence edge, and this design may miss by another amount.", "this_stack": {"electron_barrier_ev": 0.145, "hole_barrier_ev": 2.278, "r2scan_gap_at_one_k_point_ev": 0.513}, "mean_of_all_stacks": {"electron_barrier_ev": null, "hole_barrier_ev": null, "percent_with_a_gap": 40.0}, "partly_crystallised": false, "strongest_bragg_peak_of_the_cations": 0.221, "mean_atom_of_the_channel_faces": {"bonds_to_insulator_anions": 2.062, "bonds_to_insulator_cations": 0.125, "bonds_along_the_face": 0.0, "share_with_under_four_bonds": 0.062}, "largest_force_left_ev_angstrom": 0.556, "quench_ps": 14.1, "structure_from_learned_potential": {"lattice_angstrom": [[10.88, 0.0, 0.0], [0.0, 10.88, 0.0], [0.0, 0.0, 31.028]], "sites_fractional": [["Si", 0.0202, 0.0346, 0.436], ["Si", 0.2395, 0.2371, 0.4409], ["Si", 0.017, 0.5328, 0.44], ["Si", 0.2284, 0.7227, 0.4417], ["Si", 0.5259, 0.0206, 0.4386], ["Si", 0.7397, 0.2168, 0.4367], ["Si", 0.5615, 0.4973, 0.4628], ["Si", 0.7202, 0.7431, 0.4441], ["Si", 0.1232, 0.3796, 0.3975], ["Si", 0.3777, 0.1268, 0.3963], ["Si", 0.1248, 0.8725, 0.3983], ["Si", 0.3591, 0.633, 0.3899], ["Si", 0.6209, 0.3756, 0.3994], ["Si", 0.8784, 0.1253, 0.3884], ["Si", 0.6217, 0.8744, 0.3934], ["Si", 0.8686, 0.6346, 0.3978], ["Si", 0.0043, 0.2568, 0.3499], ["Si", 0.2517, 0.9977, 0.3529], ["Si", 0.9976, 0.7525, 0.3525], ["Si", 0.2472, 0.4948, 0.3504], ["Si", 0.5007, 0.2529, 0.3522], ["Si", 0.7492, 0.9958, 0.3495], ["Si", 0.4988, 0.749, 0.3504], ["Si", 0.7491, 0.4998, 0.3538], ["Si", 0.125, 0.125, 0.3068], ["Si", 0.375, 0.375, 0.3068], ["Si", 0.125, 0.625, 0.3068], ["Si", 0.375, 0.875, 0.3068], ["Si", 0.625, 0.125, 0.3068], ["Si", 0.875, 0.375, 0.3068], ["Si", 0.625, 0.625, 0.3068], ["Si", 0.875, 0.875, 0.3068], ["Si", 0.0, 0.0, 0.263], ["Si", 0.25, 0.25, 0.263], ["Si", 0.0, 0.5, 0.263], ["Si", 0.25, 0.75, 0.263], ["Si", 0.5, 0.0, 0.263], ["Si", 0.75, 0.25, 0.263], ["Si", 0.5, 0.5, 0.263], ["Si", 0.75, 0.75, 0.263], ["Si", 0.125, 0.375, 0.2191], ["Si", 0.375, 0.125, 0.2191], ["Si", 0.125, 0.875, 0.2191], ["Si", 0.375, 0.625, 0.2191], ["Si", 0.625, 0.375, 0.2191], ["Si", 0.875, 0.125, 0.2191], ["Si", 0.625, 0.875, 0.2191], ["Si", 0.875, 0.625, 0.2191], ["Si", 0.0, 0.25, 0.1753], ["Si", 0.25, 0.0, 0.1753], ["Si", 0.0, 0.75, 0.1753], ["Si", 0.25, 0.5, 0.1753], ["Si", 0.5, 0.25, 0.1753], ["Si", 0.75, 0.0, 0.1753], ["Si", 0.5, 0.75, 0.1753], ["Si", 0.75, 0.5, 0.1753], ["Si", 0.125, 0.125, 0.1315], ["Si", 0.375, 0.375, 0.1315], ["Si", 0.125, 0.625, 0.1315], ["Si", 0.375, 0.875, 0.1315], ["Si", 0.625, 0.125, 0.1315], ["Si", 0.875, 0.375, 0.1315], ["Si", 0.625, 0.625, 0.1315], ["Si", 0.875, 0.875, 0.1315], ["Si", 0.9963, 0.0052, 0.0871], ["Si", 0.2467, 0.2522, 0.0854], ["Si", 0.9966, 0.5009, 0.0859], ["Si", 0.2536, 0.7472, 0.0888], ["Si", 0.4966, 0.0008, 0.0862], ["Si", 0.7521, 0.2504, 0.0862], ["Si", 0.4984, 0.5022, 0.0854], ["Si", 0.7463, 0.7505, 0.085], ["Si", 0.1315, 0.3875, 0.0408], ["Si", 0.3598, 0.1156, 0.041], ["Si", 0.1203, 0.8684, 0.0488], ["Si", 0.3781, 0.6335, 0.0409], ["Si", 0.6159, 0.3678, 0.0425], ["Si", 0.8908, 0.1411, 0.0399], ["Si", 0.6264, 0.8831, 0.0401], ["Si", 0.8569, 0.6113, 0.0406], ["Si", 0.001, 0.2918, 0.9898], ["Si", 0.2487, 0.962, 0.9972], ["Si", 0.0066, 0.7295, 0.0068], ["Si", 0.2301, 0.5417, 0.9937], ["Si", 0.5018, 0.2253, 0.9991], ["Si", 0.7337, 0.0417, 0.0005], ["Si", 0.4801, 0.78, 0.9948], ["Si", 0.7594, 0.452, 0.9929], ["Ti", 0.3837, 0.6619, 0.5171], ["O", 0.7859, 0.2222, 0.8895], ["Ti", 0.5491, 0.7273, 0.7836], ["O", 0.1237, 0.7613, 0.7326], ["Ti", 0.2256, 0.6366, 0.763], ["O", 0.6822, 0.7319, 0.8198], ["O", 0.7187, 0.4487, 0.6207], ["O", 0.7601, 0.0807, 0.5375], ["O", 0.0874, 0.3218, 0.7148], ["Ti", 0.3495, 0.4425, 0.6982], ["N", 0.3315, 0.8809, 0.6863], ["O", 0.1754, 0.6566, 0.8184], ["O", 0.7878, 0.4829, 0.7892], ["O", 0.6433, 0.8932, 0.5634], ["O", 0.6594, 0.4219, 0.4916], ["O", 0.3031, 0.9802, 0.7699], ["O", 0.8573, 0.4559, 0.8728], ["N", 0.6521, 0.1, 0.4551], ["O", 0.9301, 0.71, 0.8144], ["N", 0.783, 0.9852, 0.7994], ["O", 0.3178, 0.777, 0.479], ["Ti", 0.0796, 0.7876, 0.8422], ["Ti", 0.7004, 0.0838, 0.6567], ["Ti", 0.4303, 0.0129, 0.6643], ["O", 0.7095, 0.8868, 0.8813], ["Ti", 0.9289, 0.5253, 0.8115], ["O", 0.4647, 0.1651, 0.8019], ["Ti", 0.1595, 0.9364, 0.707], ["O", 0.9672, 0.4143, 0.6317], ["N", 0.2808, 0.5081, 0.9436], ["O", 0.6825, 0.4733, 0.947], ["O", 0.6175, 0.1327, 0.9891], ["O", 0.2627, 0.4706, 0.7626], ["N", 0.2043, 0.2088, 0.7911], ["O", 0.567, 0.3228, 0.8608], ["O", 0.5356, 0.7268, 0.9506], ["O", 0.8469, 0.811, 0.7259], ["O", 0.4085, 0.9427, 0.6055], ["O", 0.4764, 0.715, 0.561], ["O", 0.9558, 0.8073, 0.9652], ["N", 0.7564, 0.6897, 0.6209], ["O", 0.0883, 0.1969, 0.635], ["O", 0.1616, 0.9789, 0.9543], ["N", 0.1404, 0.384, 0.5492], ["O", 0.9517, 0.8807, 0.5793], ["Ti", 0.3387, 0.1407, 0.7552], ["Ti", 0.205, 0.2358, 0.672], ["N", 0.2994, 0.2712, 0.4894], ["O", 0.508, 0.7027, 0.6494], ["In", 0.9728, 0.2904, 0.8886], ["N", 0.8717, 0.362, 0.9762], ["O", 0.8266, 0.379, 0.71], ["In", 0.7105, 0.7856, 0.6781], ["O", 0.3385, 0.2869, 0.7208], ["Ti", 0.85, 0.5483, 0.6061], ["Ti", 0.5251, 0.8334, 0.6006], ["Ti", 0.8156, 0.4236, 0.514], ["O", 0.6147, 0.6368, 0.4535], ["Ti", 0.3652, 0.8937, 0.8178], ["Ti", 0.3215, 0.3963, 0.5279], ["O", 0.1158, 0.6392, 0.9892], ["Ti", 0.1362, 0.3563, 0.7738], ["O", 0.9498, 0.887, 0.8717], ["In", 0.8066, 0.7702, 0.556], ["O", 0.8453, 0.0621, 0.6304], ["O", 0.4852, 0.081, 0.7178], ["O", 0.0546, 0.1305, 0.8628], ["O", 0.6139, 0.5479, 0.8712], ["Ti", 0.8967, 0.1465, 0.5203], ["Ti", 0.0858, 0.5407, 0.5279], ["Ti", 0.5094, 0.467, 0.8335], ["Ti", 0.9928, 0.0138, 0.6081], ["O", 0.5223, 0.905, 0.7989], ["N", 0.4977, 0.4291, 0.668], ["In", 0.245, 0.0836, 0.534], ["O", 0.2606, 0.3915, 0.652], ["O", 0.2543, 0.5885, 0.5434], ["Ti", 0.8656, 0.9743, 0.7457], ["Ti", 0.8081, 0.8468, 0.8341], ["N", 0.0822, 0.2655, 0.9438], ["In", 0.2651, 0.3176, 0.9344], ["O", 0.6873, 0.5749, 0.7013], ["O", 0.3614, 0.4916, 0.8501], ["O", 0.5964, 0.198, 0.6329], ["N", 0.1289, 0.6206, 0.4634], ["N", 0.0302, 0.1294, 0.5607], ["O", 0.6381, 0.2882, 0.7574], ["Ti", 0.4558, 0.1746, 0.8617], ["Ti", 0.4147, 0.7449, 0.7003], ["O", 0.3011, 0.2286, 0.8744], ["Ti", 0.0487, 0.8795, 0.9241], ["O", 0.438, 0.2639, 0.9544], ["O", 0.0353, 0.3878, 0.8231], ["Ti", 0.9736, 0.6831, 0.7279], ["O", 0.7853, 0.016, 0.9513], ["N", 0.9528, 0.4848, 0.487], ["N", 0.7572, 0.8227, 0.4897], ["O", 0.4208, 0.3412, 0.5729], ["O", 0.9473, 0.0239, 0.4809], ["O", 0.9578, 0.6117, 0.6763], ["Ti", 0.709, 0.4074, 0.8941], ["In", 0.5847, 0.7393, 0.8881], ["Ti", 0.6645, 0.9639, 0.5076], ["O", 0.7579, 0.0742, 0.715], ["O", 0.546, 0.543, 0.7794], ["O", 0.2243, 0.0946, 0.7063], ["O", 0.0845, 0.9386, 0.6563], ["N", 0.4267, 0.5119, 0.4898], ["O", 0.882, 0.3146, 0.5543], ["In", 0.1579, 0.7012, 0.6176], ["O", 0.0055, 0.6124, 0.573], ["In", 0.2834, 0.6273, 0.8905], ["O", 0.4166, 0.7475, 0.8551], ["Ti", 0.0332, 0.297, 0.5849], ["O", 0.5762, 0.7733, 0.7292], ["Ti", 0.7273, 0.0622, 0.8993], ["Ti", 0.6162, 0.5491, 0.65], ["Ti", 0.6904, 0.4326, 0.7438], ["O", 0.5035, 0.95, 0.4852], ["O", 0.5703, 0.0912, 0.8954], ["O", 0.3689, 0.7337, 0.768], ["N", 0.0143, 0.5348, 0.7545], ["Ti", 0.4605, 0.2956, 0.6271], ["O", 0.0259, 0.9914, 0.7434], ["N", 0.6038, 0.9413, 0.6537], ["O", 0.1683, 0.921, 0.8286], ["Ti", 0.968, 0.4337, 0.6919], ["O", 0.366, 0.8747, 0.9829], ["O", 0.1344, 0.1281, 0.4475], ["O", 0.7893, 0.5628, 0.5491], ["In", 0.6196, 0.0869, 0.7686], ["O", 0.3047, 0.614, 0.7005], ["O", 0.8349, 0.2616, 0.4752], ["N", 0.1367, 0.757, 0.8981], ["O", 0.3618, 0.0179, 0.8571], ["Ti", 0.1956, 0.1021, 0.8398], ["O", 0.3535, 0.1664, 0.6417]]}, "structure_after_r2scan": {"lattice_angstrom": [[10.88, 0.0, 0.0], [0.0, 10.88, 0.0], [0.0, 0.0, 31.028]], "sites_fractional": [["Si", 0.0227, 0.0297, 0.4361], ["Si", 0.2385, 0.2331, 0.4376], ["Si", 0.0177, 0.5254, 0.4372], ["Si", 0.2319, 0.7144, 0.442], ["Si", 0.532, 0.0082, 0.4408], ["Si", 0.7408, 0.2048, 0.4375], ["Si", 0.5644, 0.4934, 0.4618], ["Si", 0.7294, 0.7347, 0.442], ["Si", 0.1234, 0.3753, 0.3957], ["Si", 0.3809, 0.1185, 0.3978], ["Si", 0.1277, 0.868, 0.3977], ["Si", 0.3664, 0.6268, 0.3911], ["Si", 0.6219, 0.3684, 0.3988], ["Si", 0.8803, 0.1203, 0.3883], ["Si", 0.6248, 0.869, 0.3938], ["Si", 0.872, 0.63, 0.396], ["Si", 0.0028, 0.2538, 0.3493], ["Si", 0.2524, 0.9965, 0.3528], ["Si", 0.9987, 0.7516, 0.3516], ["Si", 0.2483, 0.4949, 0.3503], ["Si", 0.4987, 0.2484, 0.3524], ["Si", 0.7482, 0.9941, 0.3494], ["Si", 0.4994, 0.7477, 0.3503], ["Si", 0.748, 0.4968, 0.3532], ["Si", 0.125, 0.125, 0.3068], ["Si", 0.375, 0.375, 0.3068], ["Si", 0.125, 0.625, 0.3068], ["Si", 0.375, 0.875, 0.3068], ["Si", 0.625, 0.125, 0.3068], ["Si", 0.875, 0.375, 0.3068], ["Si", 0.625, 0.625, 0.3068], ["Si", 0.875, 0.875, 0.3068], ["Si", 0.0, 0.0, 0.263], ["Si", 0.25, 0.25, 0.263], ["Si", 0.0, 0.5, 0.263], ["Si", 0.25, 0.75, 0.263], ["Si", 0.5, 0.0, 0.263], ["Si", 0.75, 0.25, 0.263], ["Si", 0.5, 0.5, 0.263], ["Si", 0.75, 0.75, 0.263], ["Si", 0.125, 0.375, 0.2191], ["Si", 0.375, 0.125, 0.2191], ["Si", 0.125, 0.875, 0.2191], ["Si", 0.375, 0.625, 0.2191], ["Si", 0.625, 0.375, 0.2191], ["Si", 0.875, 0.125, 0.2191], ["Si", 0.625, 0.875, 0.2191], ["Si", 0.875, 0.625, 0.2191], ["Si", 0.0, 0.25, 0.1753], ["Si", 0.25, 0.0, 0.1753], ["Si", 0.0, 0.75, 0.1753], ["Si", 0.25, 0.5, 0.1753], ["Si", 0.5, 0.25, 0.1753], ["Si", 0.75, 0.0, 0.1753], ["Si", 0.5, 0.75, 0.1753], ["Si", 0.75, 0.5, 0.1753], ["Si", 0.125, 0.125, 0.1315], ["Si", 0.375, 0.375, 0.1315], ["Si", 0.125, 0.625, 0.1315], ["Si", 0.375, 0.875, 0.1315], ["Si", 0.625, 0.125, 0.1315], ["Si", 0.875, 0.375, 0.1315], ["Si", 0.625, 0.625, 0.1315], ["Si", 0.875, 0.875, 0.1315], ["Si", 0.9937, 0.0175, 0.0855], ["Si", 0.2539, 0.248, 0.088], ["Si", 0.0009, 0.498, 0.087], ["Si", 0.2481, 0.7548, 0.0904], ["Si", 0.4993, 0.9984, 0.0859], ["Si", 0.7359, 0.2599, 0.0908], ["Si", 0.4972, 0.5071, 0.0865], ["Si", 0.7476, 0.7456, 0.0844], ["Si", 0.1497, 0.388, 0.0446], ["Si", 0.3624, 0.1172, 0.0423], ["Si", 0.115, 0.8745, 0.049], ["Si", 0.3798, 0.6453, 0.0446], ["Si", 0.608, 0.37, 0.0427], ["Si", 0.8628, 0.1643, 0.0416], ["Si", 0.6297, 0.8802, 0.0385], ["Si", 0.8646, 0.6043, 0.0407], ["Si", 0.0394, 0.3124, 0.9874], ["Si", 0.2484, 0.9716, 0.0011], ["Si", 0.0087, 0.7298, 0.0077], ["Si", 0.2379, 0.5494, 0.001], ["Si", 0.4972, 0.2278, 0.9988], ["Si", 0.7269, 0.0464, 0.0017], ["Si", 0.4746, 0.7854, 0.9953], ["Si", 0.7805, 0.4237, 0.0023], ["Ti", 0.3839, 0.6611, 0.5194], ["O", 0.8124, 0.2347, 0.8889], ["Ti", 0.5724, 0.7324, 0.7883], ["O", 0.1591, 0.7749, 0.7325], ["Ti", 0.2488, 0.6475, 0.7662], ["O", 0.705, 0.7431, 0.8261], ["O", 0.6721, 0.4137, 0.6171], ["O", 0.7678, 0.0611, 0.5407], ["O", 0.0939, 0.3151, 0.7198], ["Ti", 0.3451, 0.4612, 0.694], ["N", 0.3639, 0.9, 0.6861], ["O", 0.2047, 0.6704, 0.8212], ["O", 0.8096, 0.5138, 0.7857], ["O", 0.671, 0.8541, 0.5651], ["O", 0.6599, 0.4114, 0.49], ["O", 0.3287, 0.002, 0.7721], ["O", 0.876, 0.4697, 0.8699], ["N", 0.6576, 0.0879, 0.4579], ["O", 0.9566, 0.7188, 0.8235], ["N", 0.8188, 0.9805, 0.7997], ["O", 0.3138, 0.7712, 0.4811], ["Ti", 0.1129, 0.796, 0.8475], ["Ti", 0.7246, 0.0735, 0.6577], ["Ti", 0.4589, 0.0347, 0.6604], ["O", 0.7387, 0.9023, 0.8854], ["Ti", 0.9499, 0.5429, 0.8113], ["O", 0.4914, 0.1811, 0.8012], ["Ti", 0.1883, 0.945, 0.7052], ["O", 0.9623, 0.4103, 0.6267], ["N", 0.3059, 0.5277, 0.9535], ["O", 0.7479, 0.4382, 0.9506], ["O", 0.6098, 0.1316, 0.9885], ["O", 0.2822, 0.4814, 0.7634], ["N", 0.2326, 0.2231, 0.7908], ["O", 0.587, 0.3391, 0.8627], ["O", 0.5078, 0.7319, 0.9468], ["O", 0.8776, 0.8051, 0.7225], ["O", 0.4463, 0.9673, 0.6039], ["O", 0.4632, 0.7202, 0.5664], ["O", 0.9639, 0.8062, 0.9649], ["N", 0.7666, 0.6367, 0.6323], ["O", 0.1065, 0.2078, 0.6339], ["O", 0.1624, 0.0037, 0.9589], ["N", 0.1431, 0.3784, 0.5478], ["O", 0.9624, 0.865, 0.5831], ["Ti", 0.3661, 0.1588, 0.7529], ["Ti", 0.2248, 0.2424, 0.6704], ["N", 0.3016, 0.2749, 0.4852], ["O", 0.5293, 0.7069, 0.6518], ["In", 0.9971, 0.3, 0.8794], ["N", 0.8888, 0.2983, 0.0038], ["O", 0.869, 0.4096, 0.7066], ["In", 0.7314, 0.7772, 0.6772], ["O", 0.3573, 0.3054, 0.717], ["Ti", 0.8172, 0.4998, 0.6038], ["Ti", 0.541, 0.8328, 0.6011], ["Ti", 0.8172, 0.4085, 0.5105], ["O", 0.6239, 0.6297, 0.4527], ["Ti", 0.3928, 0.9052, 0.8164], ["Ti", 0.327, 0.3935, 0.5245], ["O", 0.116, 0.6346, 0.9929], ["Ti", 0.1547, 0.3654, 0.7727], ["O", 0.9795, 0.8997, 0.8756], ["In", 0.8415, 0.742, 0.5497], ["O", 0.8703, 0.0601, 0.6317], ["O", 0.5079, 0.0962, 0.7176], ["O", 0.0848, 0.1378, 0.8632], ["O", 0.634, 0.5597, 0.8836], ["Ti", 0.8987, 0.1337, 0.5207], ["Ti", 0.0867, 0.533, 0.5231], ["Ti", 0.5174, 0.49, 0.8471], ["Ti", 0.01, 0.005, 0.6067], ["O", 0.5509, 0.921, 0.7986], ["N", 0.4545, 0.4446, 0.648], ["In", 0.2766, 0.0845, 0.5293], ["O", 0.207, 0.4244, 0.6635], ["O", 0.2548, 0.5793, 0.5415], ["Ti", 0.8942, 0.9692, 0.7451], ["Ti", 0.8379, 0.853, 0.8378], ["N", 0.0934, 0.3195, 0.938], ["In", 0.2887, 0.3577, 0.9256], ["O", 0.6355, 0.5144, 0.7073], ["O", 0.3707, 0.5055, 0.869], ["O", 0.6058, 0.175, 0.6375], ["N", 0.1301, 0.6115, 0.462], ["N", 0.0348, 0.1214, 0.5604], ["O", 0.698, 0.274, 0.7609], ["Ti", 0.4773, 0.1842, 0.8603], ["Ti", 0.4419, 0.7626, 0.7035], ["O", 0.3245, 0.2442, 0.8716], ["Ti", 0.0642, 0.8908, 0.9284], ["O", 0.4388, 0.2714, 0.954], ["O", 0.0488, 0.3946, 0.8208], ["Ti", 0.0151, 0.6902, 0.7232], ["O", 0.7974, 0.0328, 0.9549], ["N", 0.9504, 0.4777, 0.4842], ["N", 0.7719, 0.8095, 0.4883], ["O", 0.4334, 0.3198, 0.5647], ["O", 0.9505, 0.0142, 0.4814], ["O", 0.0242, 0.6116, 0.6728], ["Ti", 0.7363, 0.4115, 0.8933], ["In", 0.6131, 0.7573, 0.891], ["Ti", 0.6775, 0.945, 0.5083], ["O", 0.7811, 0.0644, 0.7157], ["O", 0.5447, 0.5659, 0.7952], ["O", 0.2459, 0.1078, 0.7063], ["O", 0.1113, 0.9456, 0.6553], ["N", 0.4348, 0.5137, 0.4918], ["O", 0.8798, 0.3091, 0.5553], ["In", 0.1504, 0.7081, 0.6091], ["O", 0.0008, 0.6205, 0.5631], ["In", 0.3316, 0.6666, 0.9077], ["O", 0.4474, 0.7639, 0.8563], ["Ti", 0.0388, 0.2901, 0.5822], ["O", 0.6087, 0.7608, 0.7321], ["Ti", 0.7504, 0.0749, 0.901], ["Ti", 0.6015, 0.5399, 0.6516], ["Ti", 0.7379, 0.4188, 0.7424], ["O", 0.5154, 0.9324, 0.4874], ["O", 0.5956, 0.1059, 0.8954], ["O", 0.3941, 0.7567, 0.7702], ["N", 0.0512, 0.5602, 0.7583], ["Ti", 0.4983, 0.302, 0.617], ["O", 0.053, 0.9937, 0.7425], ["N", 0.6304, 0.932, 0.6552], ["O", 0.195, 0.9275, 0.829], ["Ti", 0.0173, 0.4383, 0.6824], ["O", 0.3614, 0.8816, 0.985], ["O", 0.1321, 0.1277, 0.4485], ["O", 0.7782, 0.5466, 0.5485], ["In", 0.6446, 0.086, 0.7685], ["O", 0.3353, 0.6315, 0.7043], ["O", 0.836, 0.2501, 0.4764], ["N", 0.1698, 0.7783, 0.9045], ["O", 0.3862, 0.0307, 0.8573], ["Ti", 0.223, 0.1098, 0.8373], ["O", 0.373, 0.1914, 0.64]]}, "definitions": "The barrier for holes is the channel's valence edge less the insulator's, and that for electrons is the insulator's conduction edge less the channel's. By our own rule, the glass's valence edge passes over one filled level for every 20 anions, which in oxides usually puts it 0.2 to 0.7 eV under the highest, and with nitrogen can put it further. Its conduction edge passes over up to as many empty levels that are spread over fewer than ten atoms.", "notes_on_the_results": {"why_null": "Most of this design's stacks have no gap, so charge can cross their interfaces and pin the line-up. The mean barriers are left null, as are those of each stack with no gap."}, "run_times": ["r²SCAN and HSE06 on the channel's crystal in our DFT code (8 atoms): 26 s on 16 vCPUs (Intel Xeon).", "melt, quench and vibrations of the glass with PET-MAD, 6 runs (109 atoms): 823 to 2,716 s each on 4 vCPUs (AMD EPYC, Intel Xeon).", "r²SCAN relaxation of the glass in our DFT code, 6 runs (109 atoms): 201 to 490 s each on 16 vCPUs (AMD EPYC, Intel Xeon).", "levels of the glass in our DFT code, once with HSE06 and twice with dielectric-dependent PBE0, 6 runs (109 atoms): 264 to 1,374 s each on 16 vCPUs (AMD EPYC, Intel Xeon).", "melt and quench of the insulator on the channel with PET-MAD, 10 runs (225 atoms): 664 to 1,146 s each on 16 vCPUs (AMD EPYC, Intel Xeon).", "r²SCAN relaxation of the stack in our DFT code, 10 runs (225 atoms): 151 to 604 s each on 16 vCPUs (AMD EPYC, Intel Xeon)."]}